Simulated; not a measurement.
{"formula": "C12H12AgNO3S", "space_group": "P2_1", "property": "band gap", "method": {"name": "HSE06, without phonons or spin–orbit coupling, but for the values that name the coupling", "program": "dft", "known_error": "In our tests on 80 compounds of Cu or Ag, HSE06 missed the measured gap by 0.35 eV on average, and was usually too narrow."}, "notes": ["Coordinates of k are in the reciprocal axes of the conventional cell."], "structure": {"cell": {"a": 8.856, "b": 5.466, "c": 12.088, "beta": 94.31}, "sites": [["Ag", "2a", 0.1972, -0.0165, 0.0465], ["C", "2a", 0.016, 0.7101, 0.6437], ["C", "2a", 0.0242, 0.9285, 0.7027], ["C", "2a", 0.116, 0.6695, 0.5623], ["C", "2a", 0.1323, 0.1037, 0.6815], ["C", "2a", 0.2259, 0.8419, 0.5401], ["C", "2a", 0.2326, 0.0589, 0.6013], ["C", "2a", 0.2564, 0.4408, 0.9108], ["C", "2a", 0.3333, 0.7991, 0.4518], ["C", "2a", 0.3194, 0.6047, 0.8398], ["C", "2a", 0.4516, 0.1676, 0.895], ["C", "2a", 0.4537, 0.5444, 0.7943], ["C", "2a", 0.479, 0.8206, 0.1776], ["O", "2a", 0.0188, 0.3447, 0.0915], ["O", "2a", 0.0989, 0.7395, 0.1719], ["O", "2a", 0.2413, 0.3646, 0.2217], ["N", "2a", 0.3212, 0.2252, 0.9386], ["H", "2a", 0.0671, 0.0731, 0.3383], ["H", "2a", 0.1078, 0.501, 0.5151], ["H", "2a", 0.1366, 0.2739, 0.7272], ["H", "2a", 0.1496, 0.4797, 0.9454], ["H", "2a", 0.3115, 0.6255, 0.409], ["H", "2a", 0.2614, 0.7751, 0.8201], ["H", "2a", 0.3164, 0.1969, 0.585], ["H", "2a", 0.3237, 0.9453, 0.3898], ["H", "2a", 0.3764, 0.7601, 0.2124], ["H", "2a", 0.4506, 0.7998, 0.4875], ["H", "2a", 0.4936, 0.1698, 0.2606], ["H", "2a", 0.5014, -0.0078, 0.9184], ["S", "2a", 0.0946, 0.4721, 0.1878]], "relaxed_in": "r²SCAN+rVV10", "starting_structure": "a measured one from the Crystallography Open Database"}, "values": {"band_gap_eV": 3.88, "gap_type": "indirect, but nearly direct", "valence_top_at": "zone-boundary point k = (0, 0, 0.5)", "conduction_bottom_at": "zone-boundary point k = (0.5, 0, −0.5)", "least_direct_gap_eV": 3.9, "least_direct_gap_at": "zone-boundary point k = (0.5, 0, −0.5)", "band_gap_with_spin_orbit_eV": 3.85}, "ground_state": {"method": "r²SCAN+rVV10", "program": "dft", "energy_above_hull_meV_per_atom": 219, "band_gap_eV": 2.67, "magnetic_order": "none"}, "notes_on_the_results": {"notes": ["The gap with spin–orbit coupling is HSE06's, less the 0.03 eV that the coupling takes from the gap in r²SCAN on this structure.", "The remaining notes are on the crystal's structure and ground state.", "Its volume ends 7% smaller than in the measured structure from which it began. The calculation leaves out thermal and zero-point expansion."]}, "run_times": {"this_property": ["HSE06 single point with band energies (60 atoms, 18 k-points, bands at 6 k-points): 30 s on 32 vCPUs (AMD EPYC).", "r²SCAN single point, 2 runs (60 atoms): 11 s (18 k-points) and 29 s (72 k-points) on 16 vCPUs (AMD EPYC).", "r²SCAN single point with band energies, 2 runs (60 atoms, 18 k-points): 28 s (bands at 33 k-points) and 37 s (bands at 56 k-points) on 16 vCPUs (AMD EPYC).", "r²SCAN+SOC single point with band energies (60 atoms, 18 k-points, with a search for the band edges over many further k-points): 2.9 min on 16 vCPUs (AMD EPYC).", "Together these used 91 vCPU-minutes.", "Of these, the runs added for a study of the band edges with spin–orbit coupling (methods run: r²SCAN, r²SCAN+SOC) used 75 vCPU-minutes.", "A calculation may also rest on runs that weren't added for it."]}}